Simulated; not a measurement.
{"fragment": "SiH3CH3", "formula": "SiCH6", "covered_by": "CO*, 10 in the cell, or 8.6 a nm²", "face": "NiSi(111)", "about": "Part of a network of reactions for the thermal atomic layer deposition of NiSi on itself. The slab was cut from the crystal at rev-vdW-DF2's lattice (a = 5.156, b = 3.364, c = 5.600 Å), and is 8.2 Å thick, with its lowest 57% of atoms held and Ni and Si outermost. In rev-vdW-DF2 it had the lowest surface energy, by only 1 to 3%, of 39 endings of 9 low-index faces that aren't polar, each in its smallest cell, at chemical potentials midway between those of the film's equilibria with its two neighbouring solids. In rev-vdW-DF2's tests of this slab with Cl, CO and an adatom, a finer k-mesh than the energies' moved an energy of adsorption by up to 0.01 eV (0.8%), a wider cell (where the site was the same) by 0.009 eV (0.7%), and more held layers by 0.03 eV (2.3%), where the percentages are of those energies' mean size.", "method": "Plane-wave PAW DFT in our DFT code. rev-vdW-DF2 made the structures and vibrations, from starts that learned potentials proposed, and r²SCAN+rVV10, optB88-vdW and RPBE are single points on those structures. optB88-vdW is close kin to rev-vdW-DF2, so their agreement shows little. RPBE has no dispersion, so it binds large fragments too weakly, to the slab and to each other. A star marks what is adsorbed. Energies are electronic, with no zero-point energy unless they say so. PET-MAD ran with D3 dispersion. The slab is Ni42Si48, with its lowest 51 atoms held, in a cell of 1.16 nm² by 27.5 Å, with a dipole correction. Its k-mesh is 2×2 shifted for structures and 3×3 shifted for energies, which are extrapolated from a Gaussian smearing of 0.2 eV. Each energy had a search for lower electronic states. rev-vdW-DF2's also tested for a magnet, and the other methods have spin only where it found one. In a bond or a structure the slab's atoms are marked (s) and the layer's (l), and z is from the slab's highest atom under the layer alone. Atoms count as bonded within 1.22 times the sum of their covalent radii plus 0.1 Å, and hollows of different stacking aren't told apart. Wavenumbers are with the slab held still, so by the reduced mass the stretch of a bond to one of its atoms is too low, by up to about half where that atom is much the lighter. The layer is held still too, so the stretch of a heavy atom's bond to one of its light atoms can be several times too low. The layer's copies are spectators, and whatever the equation names is added to them. Every structure has that same count, which stay whole on the slab but are arranged anew, and its energy is taken against the layer alone, as its own search arranged it, which needn't be the lowest way. What is added can squeeze the spectators into the rest of a small cell, which can cost more than on a wide face at this coverage. Only a metal atom that is added, bare or in a complex, may bond to spectators, and not if one of its ligands is their like. Any other bond to one counts as another species, and so as another step. Whether such a layer would form, or last at a process's temperature, isn't tested here.", "the_layer_alone_in_rev-vdW-DF2": {"copies_by_their_bonds": {"C to 1 Ni": 6, "C to 2 Si": 2, "C to 1 Ni and 3 Si; O to 1 Si": 2}, "it_rebuilds_the_face": "It moves atoms of the slab by up to about 0.8 Å."}, "known_errors": ["Against 9 binding energies of H, O and small molecules on Ru, Rh and Ir, derived from measurements, the mean absolute error was 0.33 eV (29% of the mean size) in rev-vdW-DF2, 0.49 (43%) in r²SCAN+rVV10, 0.33 (29%) in optB88-vdW and 0.29 (25%) in RPBE. In rev-vdW-DF2, all of them were too strong. RPBE's error is mostly that of NH₃ and two alkanes, which it binds too weakly or not at all. In rev-vdW-DF2, 7 differences between them of over 0.2 eV (0.61 on average) were 25% off, and 100% had the right sign. So rev-vdW-DF2 missed our pass mark (0.2 eV and 25%, with differences under 50% off and 85% right in sign). Trends between faces are barely tested. No measured case had a halogen, a precursor or a large ligand, or was on Mo or a compound.", "That check is of clean faces. Among spectators only two values were checked, water's binding among O on Ru and CO's barrier to burning among O on Rh (with 0.44 of a layer, against the measured 0.5), and the mean absolute error was 0.18 eV (20% of the mean size) in rev-vdW-DF2, 0.33 (37%) in r²SCAN+rVV10, 0.18 (21%) in optB88-vdW and 0.27 (30%) in RPBE. These are too few for a pass.", "A lower arrangement may exist. A fragment that is no step's reactant has seldom had such a start.", "Of 161 random states and tops on covered faces, a search twice as long from another seed found one lower by over 0.1 eV for 29 (18%), by 1.12 eV at most, and only a higher one for 25. It found one for 1 of the 2 that had none.", "In 14 random cases with no spin in the narrower cells, VASP's r²SCAN+rVV10 gave the saddles' heights over their two ends within 0.008 eV of this program's on average (1.0% of their mean size), and 0.04 eV at worst."], "search": "The learned potential PET-MAD relaxed 112 starts, and then 64 changes to the lowest. The starts brought the free molecule down onto the layer or into a hole in it, or took its poses from the clean face, so a lower form may lie behind a barrier. Some were set aside, as two spectators came within bonding distance (4 starts). Another learned potential relaxed the lowest again. DFT relaxed 5 of the proposed structures.", "reaction": "SiH3CH3(g) → SiH3CH3*", "its_energy_eV": {"covered": {"rev-vdW-DF2": -0.35, "r²SCAN+rVV10": -0.37, "optB88-vdW": -0.46, "RPBE": 0.31, "range": "0.77 eV, 207% of their mean size (0.11 eV without RPBE)", "signs": "differ, but only by RPBE's"}, "clean": {"rev-vdW-DF2": -0.38, "r²SCAN+rVV10": -0.42, "optB88-vdW": -0.42, "RPBE": 0.15}}, "rise_from_the_clean_face_eV": {"rev-vdW-DF2": 0.03, "r²SCAN+rVV10": 0.05, "optB88-vdW": -0.05, "RPBE": 0.16, "range": "0.21 eV, of values near zero (0.10 eV without RPBE)", "signs": "differ"}, "in_rev-vdW-DF2": {"bonded": "it lies clear of the slab", "bonded_on_the_clean_face": "no bond to the slab", "bonds_to_the_slab_Å": "none, and the nearest contact is 3.07 Å", "own_bonds_Å": {"C1–H2": 1.1, "C1–H3": 1.1, "C1–H4": 1.1, "C1–Si5": 1.87, "Si5–H6": 1.49, "Si5–H7": 1.49, "Si5–H8": 1.51}, "bader_charge_e": 0.03, "bader_charges_e": {"C1": -0.72, "H2": 0.02, "H3": 0.03, "H4": 0.02, "Si5": 2.66, "H6": -0.65, "H7": -0.65, "H8": -0.67}, "work_function_eV": {"the_layer_alone": 5.61, "with_it": 5.3}, "wavenumbers_cm-1": "22 46 50 82 107 135 273 524 530 689 859 862 908 929 940 1247 1410 1412 2076 2177 2184 2953 3029 3032", "to_the_nearest_spectators_Å": ["H7–O(l) 2.86", "H6–O(l) 2.90", "H3–O(l) 3.09"], "structure_Å": "C1 0.00 0.00 4.93; H2 0.91 0.61 5.04; H3 -0.87 0.68 4.90; H4 -0.10 -0.63 5.82; Si5 0.09 -1.05 3.38; H6 1.26 -1.96 3.40; H7 -1.14 -1.87 3.19; H8 0.22 -0.15 2.18; O(l) -3.35 -3.63 2.76; O(l) 3.39 -3.58 2.26; O(l) -1.42 2.83 2.75"}, "notes_on_the_results": {"doubts": ["SiH3CH3*, with the layer, moves an atom of the slab by about 0.9 Å, so it doesn't simply lie on the face as that was cut."]}, "run_times": ["a search for a fragment's layers with the learned potential PET-MAD (132 atoms): 4,384 s on 16 vCPUs (AMD EPYC).", "anneals by molecular dynamics, and relaxations with a learned potential, and not DFT (110 atoms): 133 s on one shared H100.", "relaxations with a learned potential, and not DFT, 2 runs (110 to 118 atoms): 2 s each on one shared H100.", "rev-vdW-DF2 relaxation of a slab in our DFT code, 9 runs (110 to 118 atoms): 96 to 714 s each on 16 vCPUs (AMD EPYC, Intel Xeon).", "rev-vdW-DF2 single point on a slab in our DFT code, with a search for lower electronic states, 4 runs (110 to 118 atoms): 45 to 717 s each on 16 vCPUs (AMD EPYC, Intel Xeon).", "a search for a fragment's poses with the learned potential PET-MAD (98 atoms): 425 s on 16 vCPUs (AMD EPYC).", "a search for a fragment's poses among spectators with the learned potential PET-MAD (118 atoms): 690 s on 16 vCPUs (Intel Xeon).", "r²SCAN+rVV10 single point on a slab in our DFT code, with a search for lower electronic states, 2 runs (110 to 118 atoms): 196 to 493 s each on 16 vCPUs (AMD EPYC, Intel Xeon).", "optB88-vdW single point on a slab in our DFT code, with a search for lower electronic states, 2 runs (110 to 118 atoms): 102 to 217 s each on 16 vCPUs (AMD EPYC, Intel Xeon).", "RPBE single point on a slab in our DFT code, with a search for lower electronic states, 2 runs (110 to 118 atoms): 51 to 96 s each on 16 vCPUs (AMD EPYC, Intel Xeon).", "rev-vdW-DF2 force constants of an adsorbate by finite differences in our DFT code, 2 runs (118 atoms): 415 to 613 s each on 16 vCPUs (AMD EPYC)."]}